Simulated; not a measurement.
{"formula": "RbHo2Cu3S5", "space_group": "Cmcm", "property": "refractive index and optical absorption", "method": {"name": "r²SCAN by independent particles, moved to HSE06's gap, without excitons, local fields, phonons or spin–orbit coupling", "program": "our DFT code"}, "notes": ["The 4f electrons of Ho are held in the core, so every transition from or to them is missing, and the real crystal can absorb light below these onsets.", "The onsets share the error of HSE06's gap. In our tests on 80 compounds of Cu or Ag, HSE06 missed the measured gap by 0.35 eV on average, and was usually too narrow.", "Coordinates of k are in the reciprocal axes of the conventional cell.", "The remaining notes are on the crystal's structure and ground state.", "Ho is calculated as trivalent, with its 4f electrons held in the core, so their moment and levels are left out. Its PAW file is pslibrary's, regenerated with an added f projector that was set by agreement with VASP.", "r²SCAN puts Cu's and Ag's filled d levels too high, so such a compound's gap is typically 0.6 to 1.1 eV too narrow, and can close."], "structure": {"cell": {"a": 3.922, "b": 13.843, "c": 16.447}, "sites": [["Rb", "4c", 0, 0.0653, 0.25], ["Ho", "8f", 0, 0.1928, 0.5932], ["Cu", "4c", 0, 0.3459, 0.25], ["Cu", "8f", 0, 0.4174, 0.5368], ["S", "4c", 0, 0.7624, 0.25], ["S", "8f", 0, 0.167, 0.0688], ["S", "8f", 0, 0.4382, 0.1136]], "relaxed_in": "r²SCAN", "starting_structure": "a measured one from the Crystallography Open Database"}, "values": {"refractive_index_at_long_wavelengths": 2.56, "electronic_permittivity": 6.58, "refractive_index_at_589_nm": 2.79, "refractive_index_at_589_nm_by_polarisation": {"along a": 2.74, "along b": 2.75, "along c": 2.87}, "birefringence_at_long_wavelengths": 0.09, "birefringence_at_589_nm": 0.132, "abbe_number": null, "onset_of_direct_absorption_at_1_per_μm_eV": 2.78, "onset_above_band_gap_eV": 0.33, "onset_of_direct_absorption_at_10_per_μm_eV": 3.1, "direct_absorption_at_589_nm_per_μm": 0, "efficiency_of_an_ideal_solar_cell_0.5_μm_thick_by_direct_absorption_percent": 7.9}, "ground_state": {"method": "r²SCAN", "program": "our DFT code", "energy_above_hull_meV_per_atom": 0, "magnetic_order_without_4f_moments": "none"}, "notes_on_the_results": {"notes": ["Every transition is moved up by 0.73 eV, which makes the least direct gap 2.51 eV, as in HSE06. The band gap in HSE06 is 2.45 eV, and without phonons nothing is absorbed between the two.", "The transition across r²SCAN's least direct gap, at the zone-boundary point k = (0, 1, 0), is weak: its Kane energy 2|p|²/m is 0.23 eV, as a mean over polarisations (0.00 along a, 0.68 along b and 0.00 along c). The first transition at that point whose mean Kane energy is 1 eV or more lies 0.96 eV higher.", "Some polarisation reaches 1 per μm at 2.58 eV, and at 2.84 eV all of them do, a spread of 0.26 eV. By axis, it is first reached at 2.84 eV along a, 2.58 eV along b and 2.79 eV along c.", "Up to 10 eV, the mean ε₂, smoothed, has peaks of 8.0 at 3.7 eV and 6.6 at 7.3 eV.", "The mean index rises by 0.2436 from 656 to 486 nm, for an Abbe number of 7.3, which doesn't count, since the crystal absorbs at or near those wavelengths.", "Sunlight (AM1.5G) offers 6.9 mA/cm² above the band gap of 2.45 eV, of which a film 500 nm thick on a mirror, with no reflection at its front, absorbs 4.0 by direct transitions. With only the radiative loss of a perfect absorber with that gap, a film's efficiency would be 7.9%."], "on_the_method": {"known_error": "We have no test with 4f electrons held in the core, and in our tests on 54 other crystals with direct gaps over 1.2 eV, it missed the refractive index measured below the gap by 3% on average."}}, "run_times": {"this_property": ["Our DFT code, HSE06 single point with band energies (22 atoms, 24 k-points, bands at 4 k-points): 4.8 min on 16 vCPUs (AMD EPYC).", "Our DFT code, r²SCAN single point with independent-particle optics, 2 runs (22 atoms, 48 k-points): 53 s (1 k-point for the optics, 56 empty bands) and 17 min (106 empty bands) on 4 vCPUs (AMD EPYC).", "Together these used 2.5 vCPU-hours."]}}